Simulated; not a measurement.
{"formula": "BaTm2ZnO5", "space_group": "Pnma", "property": "phonon spectrum", "method": {"name": "harmonic phonons by finite displacements in r²SCAN", "program": "Our DFT code for the forces and phonopy 4.13 for the interpolation, with our own scripts for the force constants and sums", "known_error": "In our tests of r²SCAN on insulators without moments, the highest optical frequency at Γ, without any longitudinal shift, was typically 1.3% from the measured one (91 crystals) and the entropy at 298 K 1.2% (62), with nine in ten within about 6 and 4%, but one soft polar mode was 30% too low."}, "notes": ["The force constants are from frozen waves at 8 distinct wavevectors, on a superlattice that is at least 11 Å across.", "The LO–TO splitting is from Born charges and ε∞ found by perturbation theory in our DFT code with r²SCAN.", "The sums over the modes are given whether or not the crystal survives to each temperature, and leave out anharmonicity and thermal expansion.", "The sums also lack the part of the 4f electrons that are held in the core.", "An instability between the calculated wavevectors could be missed, as could a weak one to a uniform strain.", "The Debye temperature is that of a Debye spectrum with the same mean frequency, and can lie far from the usual one, which rests on the sound waves.", "The dispersion's lines are in the reciprocal axes of the conventional cell, and run from Γ up to the wave that doubles the primitive cell. A point with * is interpolated, which is least sure for the lowest branches, and can make a real mode imaginary. At ζ = 0 the longitudinal modes have their shift for that direction. Only the lowest and the highest modes are listed, and … stands for the rest.", "Wavevectors q are in the reciprocal axes of the conventional cell.", "Our tests of these vibrations against measurement had no crystal with a partly filled 4f shell in the core.", "The remaining notes are on the crystal's structure and ground state.", "Tm is calculated as trivalent, with its 4f electrons held in the core, so their moment and levels are left out. Its PAW file is pslibrary's, regenerated with an added f projector that was set by agreement with VASP.", "Tm's empty 4f level may really lie below the conduction band, and narrow the gap.", "The gap in r²SCAN is usually too narrow, unless a real 4f level lies inside it."], "structure": {"cell": {"a": 12.168, "b": 5.64, "c": 6.968}, "sites": [["Ba", "4c", 0.1008, 0.25, 0.0781], ["Tm", "4c", 0.2079, 0.25, 0.6213], ["Tm", "4c", 0.4256, 0.25, 0.9012], ["Zn", "4c", 0.349, 0.25, 0.3092], ["O", "4c", 0.3979, 0.25, 0.5787], ["O", "8d", 0.0659, 0.5006, 0.6639], ["O", "8d", 0.2246, 0.5004, 0.3617]], "relaxed_in": "r²SCAN", "starting_structure": "a measured one from the Crystallography Open Database"}, "values": {"has_imaginary_modes": false, "highest_frequency_cm-1": 626, "optical_frequencies_at_gamma_cm-1": [55, 63, 64, 75, 80, 89, 92, 95, 97, 100, 102, 104, 107, 108, 111, 114, 115, 122, 122, 123, 124, 125, 132, 134, 136, 138, 141, 148, 148, 151, 154, 156, 156, 160, 167, 173, 173, 176, 184, 185, 190, 191, 194, 200, 212, 212, 226, 226, 241, 242, 250, 255, 267, 273, 277, 279, 280, 280, 282, 282, 284, 294, 296, 298, 306, 309, 316, 324, 350, 353, 357, 364, 364, 364, 366, 370, 388, 390, 396, 399, 405, 411, 425, 436, 439, 444, 462, 466, 466, 476, 479, 491, 500, 514, 514, 534, 543, 557, 567, 585, 595, 600, 601, 614, 619], "frequencies_at_zone_boundary_cm-1": {"q = (1/2, 0, 0)": [30, 30, 43, 43, 73, 73, 79, 79, 85, 85, 93, 93, 94, 94, 103, 103, 107, 107, 117, 117, 120, 120, 120, 120, 125, 125, 137, 137, 141, 141, 149, 149, 151, 151, 163, 163, 166, 166, 174, 174, 184, 184, 186, 186, 192, 192, 208, 208, 224, 224, 241, 241, 247, 247, 253, 253, 261, 261, 279, 279, 282, 282, 297, 297, 303, 303, 307, 307, 312, 312, 344, 344, 347, 347, 376, 376, 385, 385, 389, 389, 394, 394, 397, 397, 433, 433, 440, 440, 463, 463, 472, 472, 485, 485, 505, 505, 522, 522, 545, 545, 573, 573, 581, 581, 608, 608, 614, 614], "q = (0, 0, 1/2)": [56, 56, 70, 70, 76, 76, 84, 84, 87, 87, 89, 89, 91, 91, 103, 103, 104, 104, 108, 108, 115, 115, 134, 134, 136, 136, 137, 137, 138, 138, 148, 148, 154, 154, 161, 161, 165, 165, 167, 167, 183, 183, 188, 188, 192, 192, 201, 201, 230, 230, 240, 240, 242, 242, 255, 255, 263, 263, 271, 271, 290, 290, 292, 292, 302, 302, 309, 309, 309, 309, 344, 344, 350, 350, 367, 367, 382, 382, 383, 383, 384, 384, 390, 390, 439, 439, 447, 447, 466, 466, 479, 479, 484, 484, 494, 494, 513, 513, 549, 549, 556, 556, 594, 594, 607, 607, 626, 626], "q = (1/2, 0, 1/2)": [59, 59, 69, 69, 71, 71, 73, 73, 85, 85, 95, 95, 98, 98, 100, 100, 102, 102, 115, 115, 123, 123, 129, 129, 135, 135, 136, 136, 138, 138, 145, 145, 153, 153, 159, 159, 166, 166, 166, 166, 184, 184, 193, 193, 193, 193, 200, 200, 226, 226, 241, 241, 242, 242, 252, 252, 271, 271, 273, 273, 279, 279, 285, 285, 305, 305, 307, 307, 318, 318, 339, 339, 362, 362, 368, 368, 368, 368, 380, 380, 386, 386, 392, 392, 442, 442, 454, 454, 460, 460, 484, 484, 485, 485, 487, 487, 515, 515, 545, 545, 562, 562, 590, 590, 610, 610, 626, 626], "q = (0, 1/2, 0)": [66, 66, 70, 70, 75, 75, 84, 84, 85, 85, 92, 92, 99, 99, 103, 103, 118, 118, 120, 120, 120, 120, 124, 124, 125, 125, 140, 140, 150, 150, 151, 151, 153, 153, 176, 176, 182, 182, 183, 183, 185, 185, 187, 187, 230, 230, 232, 232, 247, 247, 252, 252, 261, 261, 264, 264, 268, 268, 288, 288, 296, 296, 299, 299, 320, 320, 337, 337, 344, 344, 360, 360, 363, 363, 399, 399, 399, 399, 408, 408, 421, 421, 424, 424, 431, 431, 432, 432, 445, 445, 460, 460, 498, 498, 505, 505, 516, 516, 530, 530, 560, 560, 584, 584, 587, 587, 594, 594], "q = (1/2, 1/2, 0)": [71, 71, 71, 71, 82, 82, 82, 82, 89, 89, 89, 89, 94, 94, 94, 94, 118, 118, 118, 118, 122, 122, 122, 122, 132, 132, 132, 132, 150, 150, 150, 150, 170, 170, 170, 170, 180, 180, 180, 180, 188, 188, 188, 188, 230, 230, 230, 230, 246, 246, 246, 246, 261, 261, 261, 261, 279, 279, 279, 279, 303, 303, 303, 303, 328, 328, 328, 328, 352, 352, 352, 352, 387, 387, 387, 387, 400, 400, 400, 400, 419, 419, 419, 419, 430, 430, 430, 430, 455, 455, 455, 455, 500, 500, 500, 500, 522, 522, 522, 522, 577, 577, 577, 577, 588, 588, 588, 588], "q = (0, 1/2, 1/2)": [75, 75, 79, 79, 83, 83, 88, 88, 91, 91, 98, 98, 101, 101, 103, 103, 105, 105, 111, 111, 116, 116, 119, 119, 131, 131, 138, 138, 153, 153, 158, 158, 159, 159, 168, 168, 183, 183, 184, 184, 188, 188, 191, 191, 229, 229, 233, 233, 239, 239, 239, 239, 252, 252, 265, 265, 279, 279, 280, 280, 292, 292, 310, 310, 320, 320, 337, 337, 352, 352, 357, 357, 381, 381, 381, 381, 397, 397, 398, 398, 422, 422, 430, 430, 435, 435, 440, 440, 446, 446, 459, 459, 483, 483, 483, 483, 528, 528, 529, 529, 546, 546, 565, 565, 608, 608, 609, 609], "q = (1/2, 1/2, 1/2)": [75, 75, 75, 75, 87, 87, 87, 87, 93, 93, 93, 93, 101, 101, 101, 101, 112, 112, 112, 112, 118, 118, 118, 118, 131, 131, 131, 131, 157, 157, 157, 157, 164, 164, 164, 164, 182, 182, 182, 182, 190, 190, 190, 190, 229, 229, 229, 229, 243, 243, 243, 243, 253, 253, 253, 253, 279, 279, 279, 279, 303, 303, 303, 303, 337, 337, 337, 337, 352, 352, 352, 352, 377, 377, 377, 377, 401, 401, 401, 401, 425, 425, 425, 425, 438, 438, 438, 438, 450, 450, 450, 450, 483, 483, 483, 483, 529, 529, 529, 529, 557, 557, 557, 557, 608, 608, 608, 608]}, "dispersion_cm-1": {"(ζ, 0, 0)": {"ζ = 0": [0, 0, 0, 55, 63, 64, 76, 80, 89, 94, 95, 97, 100, 102, 104, 107, 108, "…", 595, 599, 601, 615, 619], "ζ = 1/4*": [16, 23, 38, 44, 58, 73, 77, 80, 90, 92, 94, 97, 98, 99, 102, "…", 588, 602, 608, 613, 618], "ζ = 1/2": [30, 30, 43, 43, 73, 73, 79, 79, 85, 85, 93, 93, 94, 94, 103, 103, 107, 107, 117, 117, 120, 120, 120, 120, 125, 125, 137, 137, 141, 141, "…", 545, 545, 573, 573, 581, 581, 608, 608, 614, 614]}, "(0, ζ, 0)": {"ζ = 0": [0, 0, 0, 55, 63, 64, 75, 80, 89, 92, 95, 97, 100, 102, 104, 108, 111, "…", 595, 599, 601, 614, 619], "ζ = 1/4*": [34, 38, 66, 75, 76, 78, 85, 86, 86, 90, 95, 95, 97, 100, 105, "…", 583, 592, 593, 608, 610], "ζ = 1/2": [66, 66, 70, 70, 75, 75, 84, 84, 85, 85, 92, 92, 99, 99, 103, 103, 118, 118, 120, 120, 120, 120, 124, 124, 125, 125, 140, 140, 150, 150, "…", 530, 530, 560, 560, 584, 584, 587, 587, 594, 594]}, "(0, 0, ζ)": {"ζ = 0": [0, 0, 0, 55, 63, 64, 75, 80, 89, 92, 95, 97, 100, 104, 107, 108, 111, "…", 596, 601, 614, 616, 619], "ζ = 1/4*": [31, 40, 60, 62, 66, 71, 77, 82, 82, 88, 89, 93, 99, 101, 102, "…", 595, 600, 612, 620, 624], "ζ = 1/2": [56, 56, 69, 69, 76, 76, 84, 84, 87, 87, 89, 89, 91, 91, 103, 103, 104, 104, 108, 108, 115, 115, 133, 133, 136, 136, 137, 137, 138, 138, "…", 549, 549, 556, 556, 594, 594, 607, 607, 626, 626]}}, "density_of_states": {"bin_width_cm-1": 40, "percent_of_modes": [0, 5, 15, 11, 11, 5, 9, 7, 5, 8, 5, 6, 5, 3, 4, 3]}, "mean_frequency_cm-1": 281, "mean_frequency_by_element_cm-1": {"Ba": 105, "Tm": 143, "Zn": 203, "O": 386}, "debye_temperature_of_the_mean_frequency_K": 538, "widest_gap_cm-1": 0, "zero_point_energy_meV_per_atom": 52.2, "vibrational_free_energy_meV_per_atom": {"50 K": 52, "100 K": 50, "200 K": 37, "298 K": 16, "600 K": -87, "1000 K": -281}, "vibrational_entropy_J_per_K_mol_atoms": {"50 K": 1.9, "100 K": 6.9, "200 K": 16.6, "298 K": 24.3, "600 K": 40.1, "1000 K": 52.5}, "isochoric_heat_capacity_J_per_K_mol_atoms": {"50 K": 4.3, "100 K": 10.3, "200 K": 17.6, "298 K": 20.9, "600 K": 23.8, "1000 K": 24.5}, "isochoric_specific_heat_at_298_K_J_per_g_K": 0.303, "mean_on_site_force_constant_N_per_m": {"Ba": 105, "Tm": 249, "Zn": 187, "O": 156}, "rms_displacement_along_one_axis_at_298_K_Å": {"Ba": 0.081, "Tm": 0.061, "Zn": 0.07, "O": 0.08}, "rms_displacement_along_one_axis_at_0_K_Å": {"Ba": 0.036, "Tm": 0.029, "Zn": 0.039, "O": 0.057}, "rms_displacement_by_axis_at_298_K_Å": {"Ba": {"a": 0.079, "b": 0.076, "c": 0.087}, "Tm": {"a": 0.059, "b": 0.062, "c": 0.061}, "Zn": {"a": 0.073, "b": 0.072, "c": 0.064}, "O": {"a": 0.079, "b": 0.08, "c": 0.082}}}, "ground_state": {"method": "r²SCAN", "program": "our DFT code", "energy_above_hull_meV_per_atom": 3, "magnetic_order_without_4f_moments": "none"}, "notes_on_the_results": {"notes": ["The optical frequencies at Γ are without the shift of the longitudinal modes, which takes none above the highest.", "The zone's boundary is listed only where a wave doubles the cell. The softest mode there has 56% of its kinetic energy on Tm, 21% on Ba, 13% on O and 10% on Zn, and moves the atoms mostly along b.", "The spectrum has no gap wider than 6 cm⁻¹."]}, "run_times": {"this_property": ["Our DFT code, r²SCAN single point (36 atoms, 32 k-points): 44 s on 4 vCPUs (AMD EPYC).", "Our DFT code, r²SCAN single point, 138 runs: from 12 s (36 atoms, 32 k-points) to 49 s (72 atoms, 16 k-points) on 16 vCPUs (AMD EPYC), summing to 76 min.", "Our DFT code, r²SCAN DFPT permittivity and Born charges with their ground state (36 atoms, 24 k-points, 96-point k-mesh for the field's response in a reduced basis): 6.2 min on 16 vCPUs (AMD EPYC).", "phonopy, phonon spectrum and thermal properties from given force constants (36 atoms): 15 s on 4 vCPUs (Intel Xeon).", "phonopy, phonon density of states from given force constants (36 atoms): 3 s on 4 vCPUs (Intel Xeon).", "phonopy, phonon dispersion from given force constants (36 atoms): 2 s on 4 vCPUs (Intel Xeon).", "Together these used 22 vCPU-hours."]}}